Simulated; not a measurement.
{"title": "Cl• breaking the Ge–Ge back bond of (*Ge)₃GeCl, on Ge(111), with one Cl on each top Ge atom", "sort": "a radical's attack on a back bond", "process": "chemical etching, by neutral molecules or atoms in a vacuum, with no ions, light or solvent", "equation": "(*Ge)₃GeCl + Cl(g) → (*Ge)₂GeCl₂ + *Ge•", "notation": "A star marks an atom that is bound to the rest of the solid, a dot a dangling bond, and (g) one molecule or atom in the gas.", "surface": "Ge(111), with one Cl on each top Ge atom.", "molecules": ["Cl, chlorine atom"], "series": [{"series": "A radical breaks one of a surface atom's bonds (the surface: Ge(111), with one Cl on each top Ge atom; the site: 1; the bond: to *Ge (a back bond); the atom's end groups: Cl; the atom's bonds to the solid: 3; the atom that the radical attacks: the reacting one)", "what_changes": "the etchant", "here": "Cl"}, {"series": "A radical breaks one of a surface atom's bonds (the etchant: Cl; the atom's end groups: Cl; the atom's bonds to the solid: 3; the atom that the radical attacks: the reacting one; the kind of bond: one to the solid)", "what_changes": "the surface and its site, and where an atom has unlike bonds the one that breaks", "here": "Ge(111), with one Cl on each top Ge atom; site 1; (*Ge)₃GeCl; bond to *Ge (a back bond)"}, {"series": "A radical breaks one of a surface atom's bonds (the etchant: Cl; the surface: Ge(111), with one Cl on each top Ge atom; the site: 1; the atom's end groups at first: Cl; the atom that the radical attacks: the reacting one; the kind of bond: one to the solid; the earlier steps' gas: Cl₂)", "what_changes": "the number of earlier steps on that atom", "here": "0, (*Ge)₃GeCl, bond to *Ge (a back bond)"}, {"series": "A radical breaks one of a surface atom's bonds (the etchant: X; the surface: Ge(111), with one X on each top Ge atom; the site: 1; the bond: to *Ge (a back bond); the atom's end groups: X; the atom's bonds to the solid: 3; the atom that the radical attacks: the reacting one)", "what_changes": "the halogen X", "here": "Cl"}], "method": {"slab": "The slab was cut from the bulk crystal, with 3 bilayers and an H-capped back. The lowest bilayer and its H are held. For this record DFT relaxed all but the 27 held atoms of the slab's 72 (Ge₅₄H₉Cl₉), in a periodic cell of 12.00 by 12.00 Å at 120° (1.25 nm²) that is 27.5 Å high.", "dft": "Plane-wave PAW DFT, with a cutoff of 510 eV (around which the plane waves fade out), a 2×2 mesh of k-points shifted from Γ by 0.5 and 0.5 of a step, Gaussian smearing of 0.01 eV and a dipole correction. Each gas is one molecule in a box, at the same cutoff. Structures were converged on r²SCAN+rVV10's own forces, to 0.03 eV/Å unless a doubt says otherwise, by our optimiser, in which a learned potential only chooses the next point. Each energy is then a single point with a search for lower electronic states, magnetic ones included. The values in HSE06-D3(BJ), rev-vdW-DF2 and RPBE are such single points on r²SCAN+rVV10's structures, and not those methods' own minima or saddles. RPBE has no dispersion term, so can put a state that dispersion binds, as it does a large adsorbed molecule, far too high.", "search": "Paths were searched with the potential PET-MAD (PET-MAD-S 1.6, learned from r²SCAN without spin), with D3(BJ) added. From 3 choices of reacting atoms it relaxed 80 poses with the bonds half made, tried to climb from 10 of them to saddles, and drove the bonds from 26 other starts, and found 0 paths. 2 of the lowest paths were then tried in DFT. The record gives one that runs downhill from the gas if there is one, and otherwise the lowest, preferring those without side reactions. Each saddle has a negative curvature in DFT, and was followed down on both sides. A lower path, or another reaction altogether, may exist. Any barrier between the gas and the path's start wasn't searched for in DFT. Beside those counts, a second search from 30 new starts, with another learned potential, offered DFT two further paths. The path that is given came from it. Paths that begin after some other reaction were refused. That was so for 24 of the first search's tries, so another reaction may come first. The lowest product was also sought by a second search, from new starts. Products with no other broken bond were also sought from every side of the bond. In a further try DFT led the etchant to the bond along 5 open lines, which PET-MAD had helped to choose. On a line, one of the etchant's atoms was held near points 0.2 Å apart while the rest relaxed roughly, and was then let go. Saddles were sought freely from the humps of any line that ended as asked. Of 5 starts, 2 gave the step's new bonds with no other change, and 3 took the etchant to another atom or bond. On 1 line of the former, the saddle that was found led elsewhere. DFT then repeated 3 refused starts, from this try or the earlier searches, with the same step at any atom that is equivalent by symmetry now counting. That gave no whole path that could be used.", "zero_point_terms": "They are harmonic, from the vibrations of 11 atoms at and around the reacting bonds, with all the others held.", "warnings": "The optimiser's points go through the program's interface for dynamics, which can warn of a trajectory's energy whenever the search jumps to an unrelated structure. A real change of electronic state at a given structure shows against its single point, and is then listed as a doubt."}, "known_errors": ["For five abstractions of H from silanes and germane by H or Br atoms in the gas, whose measured activation energies are 0.03 to 0.22 eV, r²SCAN+rVV10 and HSE06-D3(BJ) gave no barrier, and CCSD(T) on r²SCAN+rVV10's paths was 67% too low, so all missed our mark. The highest step of one atom's removal didn't predict the measured activation energies of eight whole etches of Si and SiO₂, and missed our mark. Three of those, all by halogens or their atoms, had a stage for which no path to a stable product was found, and the other five were off by 0.8 eV on average (about 80%).", "In a random 44 steps with a whole barrier, a harder search from another seed moved that by a mean 0.04 eV (3%), and lowered no highest saddle by over 0.05 eV, but in two it found only a barrier 0.3 or 0.5 eV (5 or 48%) higher. Of eight with a partial or stray path, it lowered one by 1.05 eV (75% of those barriers' mean). Of 11 with no barrier, it gave a saddle in one. ", "Energies are electronic ones, extrapolated to no smearing, with no zero-point, thermal or entropy terms and no spin–orbit coupling. They hold for this slab and coverage, and the slab's size wasn't varied for this case."], "doubts": ["Semilocal DFT spreads an unpaired electron too widely, which usually lowers a radical's barriers, and can remove them.", "Spin–orbit coupling is left out. It lowers a free halogen atom more than a bound one, so energies from the gas are too low, slightly for Cl and most for I.", "Some of these results are doubtful; see the notes after them."], "reacting_bonds": {"mechanism_searched": "The radical binds to the reacting Ge atom, and the bond parts. An attack on the bond's other atom is another step.", "site_and_mechanism": "directly", "bonds_to_form": ["Ge46–Cl73"], "bonds_to_break": ["Ge46–Ge37"]}, "outcome": "Three saddles were found on the path. The etchant first binds elsewhere (Ge54–Cl73), so the path includes its moves there and back.", "values": [{"quantity": "barrier, on a path where the etchant first binds elsewhere", "definition": "The energy of saddle 3 less that of intermediate 2. It's the path's largest rise from a minimum to a later saddle. Each method takes its own largest such value, among the sound states that it calculated, so in RPBE it's from the adsorbed complex to saddle 1.", "eV": {"r²SCAN+rVV10": 0.96, "HSE06-D3(BJ)": 1.01, "rev-vdW-DF2": 0.45, "RPBE": 0.56}, "agreement": "The slab's 3 methods with dispersion span 0.56 eV, or 58% of r²SCAN+rVV10's value.", "zero_point_term_to_add_eV": {"r²SCAN+rVV10": -0.05}}, {"quantity": "saddle's energy from the gas, on a path where the etchant first binds elsewhere", "definition": "The energy of saddle 3 less that of the reactants apart. It's negative where the saddle lies below the gas's level. Each method takes its own largest such value, among the sound states that it calculated, so in rev-vdW-DF2 and RPBE it's from the reactants apart to saddle 1.", "eV": {"r²SCAN+rVV10": 0.05, "HSE06-D3(BJ)": 0.38, "rev-vdW-DF2": -0.37, "RPBE": 0.45}, "agreement": "The slab's 3 methods with dispersion disagree on the sign, and span 0.75 eV. RPBE, without dispersion, has the same sign as r²SCAN+rVV10.", "zero_point_term_to_add_eV": {"r²SCAN+rVV10": -0.01}}, {"quantity": "reverse barrier, on a path where the etchant first binds elsewhere", "definition": "The energy of saddle 1 less that of intermediate 2. It's the largest such rise on the way back from the path's end. Another of the path's saddles or minima, which is less sure or has reacted further, would give 0.95 eV in RPBE.", "eV": {"r²SCAN+rVV10": 0.76, "HSE06-D3(BJ)": 0.69, "rev-vdW-DF2": 0.8, "RPBE": 0.77}, "agreement": "The slab's 3 methods with dispersion span 0.11 eV, or 14% of r²SCAN+rVV10's value.", "zero_point_term_to_add_eV": {"r²SCAN+rVV10": -0.02}}, {"quantity": "largest rise, on a path where the etchant first binds elsewhere", "definition": "Each method's own largest rise from one state to a later one, between the reactants and the products, among the states that it calculated. In r²SCAN+rVV10 it's from intermediate 2 to saddle 3.", "eV": {"r²SCAN+rVV10": 0.96, "HSE06-D3(BJ)": 1.01, "rev-vdW-DF2": 0.45, "RPBE": 0.56}, "agreement": "The slab's 3 methods with dispersion span 0.56 eV, or 58% of r²SCAN+rVV10's value.", "zero_point_term_to_add_eV": {"r²SCAN+rVV10": -0.05}}, {"quantity": "adsorption energy", "definition": "The energy of the adsorbed complex less that of the reactants apart. It's negative where the gas binds, before it reacts. Only places near the reacting sites were searched.", "eV": {"r²SCAN+rVV10": -0.27, "HSE06-D3(BJ)": -0.21, "rev-vdW-DF2": -0.4, "RPBE": -0.11}, "agreement": "The slab's 3 methods with dispersion agree on the sign, and span 0.19 eV, or 70% of r²SCAN+rVV10's value. RPBE, without dispersion, has the same sign as r²SCAN+rVV10.", "zero_point_term_to_add_eV": {"r²SCAN+rVV10": 0.01}}, {"quantity": "reaction energy, with further reactions", "definition": "The energy of the path's end less that of the reactants apart. It's negative where the step releases energy. The product is the minimum in which this path ends, and may not be the lowest. It isn't that of the equation as written, since other bonds have changed too (in the path's end, Ge39–Ge46 and Ge40–Ge46 parted).", "eV": {"r²SCAN+rVV10": -0.05, "HSE06-D3(BJ)": 0.12, "rev-vdW-DF2": -0.96, "RPBE": -0.5}, "agreement": "The slab's 3 methods with dispersion disagree on the sign, and span 1.08 eV. RPBE, without dispersion, has the same sign as r²SCAN+rVV10.", "zero_point_term_to_add_eV": {"r²SCAN+rVV10": -0.03}}], "notes": ["Where two minima follow each other on the path, the saddle between them wasn't located. They can differ in conformation or in bonding.", "HSE06-D3(BJ)'s values are less sure, since the program warned of saddle 3 (dispersion reference change)."], "states": {"about": "All of these are r²SCAN+rVV10's, unless a key names another method. An atom's number is its place in the cell, and a bonded neighbour is any atom within about 1.3 times the sum of the covalent radii, which at a saddle can be a mere contact. Energies count from the surface before the step, with any arriving gas far away. An imaginary wavenumber is from DFT's curvature along a direction that the optimiser's model gave, so its size is a lower limit. Bader's charges are left out where their basins were doubtful, and on a slab with covalent bonds between like atoms, where their signs can mislead. Löwdin's are on another scale, and are too positive by the electrons that their orbitals miss, as their mean shows. Atoms' moments are Hirshfeld's. A slab's gap and edges are those of the whole thin slab at its k-points, surface states and underside included, so they aren't the material's own. Those points omit Γ, so they can overstate even the slab's gap, and serve only to compare states. The dipole is the whole cell's, and is positive where its positive end is on top.", "in_order": [{"state": "the surface before the step", "is": "a minimum", "lengths_Å": {"Ge46–Ge37": 2.44}, "bonded_neighbours_Å": {"Ge37": "Ge52 2.44, Ge47 2.44, Ge46 2.44, Ge28 2.45", "Ge46": "Cl64 2.15, Ge40 2.44, Ge39 2.44, Ge37 2.44"}, "loewdin_charges_e": {"Ge37": -0.02, "Ge46": 0.34, "mean of all atoms": 0.03}, "gap_eV": {"r²SCAN+rVV10": 1.37, "HSE06-D3(BJ)": 1.73}, "band_edges_from_the_vacuum_eV": {"r²SCAN+rVV10": {"highest_filled": -6.27, "lowest_empty": -4.9}, "HSE06-D3(BJ)": {"highest_filled": -6.52, "lowest_empty": -4.79}}, "dipole_e_Å": -1.16}, {"state": "the arriving gas", "is": "an atom of Cl", "bonded_neighbours_Å": {"Cl73": "none"}, "loewdin_charges_e": {"Cl73": 0.01, "mean of all atoms": 0.01}, "moments_muB": {"molecule": 1.0, "Cl73": 1.0}}, {"state": "the adsorbed complex", "is": "a minimum off the path, the lowest that was found with the gas whole, which may lie at another site", "energy_eV": -0.27, "lengths_Å": {"Cl73–Cl67": 2.76, "Cl73–Cl66": 3.6}, "bonded_neighbours_Å": {"Cl66": "Ge48 2.15", "Cl67": "Ge49 2.18", "Cl73": "none"}, "loewdin_charges_e": {"Cl66": -0.17, "Cl67": -0.11, "Cl73": -0.16, "mean of all atoms": 0.03}, "moments_muB": {"cell": 1.0, "Cl73": 0.77, "Cl67": 0.13}, "gap_eV": {"r²SCAN+rVV10": 0.2, "HSE06-D3(BJ)": 0.71}, "dipole_e_Å": -1.43}, {"state": "the path's start", "is": "a minimum", "energy_eV": -0.24, "lengths_Å": {"Ge46–Cl73": 4.23, "Ge46–Ge37": 2.44}}, {"state": "saddle 1", "is": "a saddle", "energy_eV": -0.15, "lengths_Å": {"Ge46–Cl73": 3.52, "Ge46–Ge37": 2.44}, "angles_deg": {"Ge37–Ge46–Cl73": 79}, "imaginary_wavenumber_per_cm": 145, "bonded_neighbours_Å": {"Ge37": "Ge47 2.44, Ge52 2.44, Ge46 2.44, Ge28 2.47", "Ge46": "Cl64 2.15, Ge40 2.43, Ge37 2.44, Ge39 2.45", "Cl73": "none"}, "loewdin_charges_e": {"Ge37": -0.01, "Ge46": 0.36, "Cl73": -0.29, "mean of all atoms": 0.03}, "moments_muB": {"cell": 1.0, "Cl73": 0.46, "Cl72": 0.16, "Cl70": 0.13}, "gap_eV": {"r²SCAN+rVV10": 0.04, "HSE06-D3(BJ)": 0.27}, "dipole_e_Å": -1.24}, {"state": "intermediate 1", "is": "a minimum", "energy_eV": -0.91, "lengths_Å": {"Ge46–Cl73": 3.18, "Ge46–Ge37": 2.45}, "bonded_neighbours_Å": {"Ge37": "Ge47 2.44, Ge46 2.45, Ge52 2.46, Ge28 2.48", "Ge46": "Cl64 2.15, Ge40 2.44, Ge37 2.45, Ge39 2.48", "Cl73": "Ge54 2.25"}, "loewdin_charges_e": {"Ge37": -0.01, "Ge46": 0.36, "Cl73": -0.26, "mean of all atoms": 0.03}, "gap_eV": {"r²SCAN+rVV10": 0.0, "HSE06-D3(BJ)": 0.0}, "dipole_e_Å": -1.26, "other_bonds_since_the_reactants": "Ge54–Cl73 formed"}, {"state": "saddle 2", "is": "a saddle", "energy_eV": -0.83, "lengths_Å": {"Ge46–Cl73": 2.53, "Ge46–Ge37": 2.45}, "angles_deg": {"Ge37–Ge46–Cl73": 89}, "imaginary_wavenumber_per_cm": 69, "bonded_neighbours_Å": {"Ge37": "Ge47 2.44, Ge46 2.45, Ge52 2.46, Ge28 2.47", "Ge46": "Cl64 2.17, Cl73 2.53, Ge37 2.45, Ge39 2.48, Ge40 2.56", "Cl73": "Ge46 2.53, Ge54 2.53"}, "loewdin_charges_e": {"Ge37": -0.01, "Ge46": 0.42, "Cl73": -0.26, "mean of all atoms": 0.03}, "gap_eV": {"r²SCAN+rVV10": 0.0, "HSE06-D3(BJ)": 0.0}, "dipole_e_Å": -1.27, "other_bonds_since_the_reactants": "Ge54–Cl73 formed"}, {"state": "intermediate 2", "is": "a minimum", "energy_eV": -0.91, "lengths_Å": {"Ge46–Cl73": 2.25, "Ge46–Ge37": 2.46}, "bonded_neighbours_Å": {"Ge37": "Ge47 2.43, Ge46 2.46, Ge52 2.47, Ge28 2.47", "Ge46": "Cl64 2.19, Cl73 2.25, Ge37 2.46, Ge39 2.50, Ge40 2.68", "Cl73": "Ge46 2.25"}, "loewdin_charges_e": {"Ge37": -0.02, "Ge46": 0.48, "Cl73": -0.26, "mean of all atoms": 0.03}, "gap_eV": {"r²SCAN+rVV10": 0.0, "HSE06-D3(BJ)": 0.0}, "dipole_e_Å": -1.26}, {"state": "intermediate 3", "is": "a minimum", "energy_eV": -0.83, "lengths_Å": {"Ge46–Cl73": 2.19, "Ge46–Ge37": 2.56}}, {"state": "saddle 3", "is": "a saddle", "energy_eV": 0.05, "lengths_Å": {"Ge46–Cl73": 2.2, "Ge46–Ge37": 3.61}, "angles_deg": {"Ge37–Ge46–Cl73": 53}, "imaginary_wavenumber_per_cm": 47, "bonded_neighbours_Å": {"Ge37": "Ge28 2.51, Ge52 2.53, Ge47 2.53", "Ge46": "Cl64 2.18, Cl73 2.20, Ge39 2.93, Ge40 2.93", "Cl73": "Ge46 2.20"}, "loewdin_charges_e": {"Ge37": 0.0, "Ge46": 0.53, "Cl73": -0.14, "mean of all atoms": 0.03}, "gap_eV": {"r²SCAN+rVV10": 0.0, "HSE06-D3(BJ)": 0.0}, "dipole_e_Å": -1.2}, {"state": "the path's end", "is": "a minimum", "energy_eV": -0.05, "lengths_Å": {"Ge46–Cl73": 2.23, "Ge46–Ge37": 4.3}, "bonded_neighbours_Å": {"Ge37": "Ge28 2.50, Ge47 2.51, Ge52 2.51", "Ge46": "Cl64 2.17, Cl73 2.23", "Cl73": "Ge46 2.23"}, "loewdin_charges_e": {"Ge37": 0.09, "Ge46": 0.53, "Cl73": -0.22, "mean of all atoms": 0.03}, "gap_eV": {"r²SCAN+rVV10": 0.0, "HSE06-D3(BJ)": 0.0}, "dipole_e_Å": -1.2, "other_bonds_since_the_reactants": "Ge39–Ge46 and Ge40–Ge46 parted"}]}, "structures": {"about": "Positions in Å of the reacting groups and the atoms that hold them, with the vacuum along +z. The minima and saddles are r²SCAN+rVV10's. The slab is periodic in its plane, so two bonded atoms may be printed a cell apart.", "the path's start": "Ge28 2.01 8.08 11.63; Ge37 2.02 8.09 14.08; Ge39 4.02 4.62 14.08; Ge40 6.00 8.08 14.04; Ge46 4.02 6.93 14.86; Ge47 2.02 10.40 14.85; Ge52 -0.03 7.00 14.83; Ge54 2.06 3.39 14.83; Cl64 4.17 7.02 17.00; Cl73 1.12 5.24 17.44", "saddle 1": "Ge28 2.01 8.07 11.66; Ge37 2.01 8.07 14.13; Ge39 4.01 4.62 14.12; Ge40 6.00 8.07 14.02; Ge46 4.04 6.94 14.90; Ge47 2.01 10.39 14.86; Ge52 -0.03 6.97 14.88; Ge54 2.03 3.39 14.85; Cl64 4.47 7.21 16.99; Cl73 1.62 5.56 17.05", "saddle 2": "Ge28 2.01 8.07 11.67; Ge37 1.99 8.07 14.14; Ge39 4.04 4.60 14.08; Ge40 5.90 8.05 14.07; Ge46 3.89 6.85 15.10; Ge47 1.99 10.40 14.85; Ge52 -0.09 6.98 14.88; Ge54 2.01 3.60 15.10; Cl64 4.74 7.39 17.02; Cl73 2.27 5.62 16.60", "saddle 3": "Ge28 2.01 8.08 11.70; Ge37 2.40 7.85 14.16; Ge39 3.97 4.79 14.20; Ge40 5.84 8.02 14.20; Ge46 4.81 6.46 16.46; Ge47 2.07 10.27 14.80; Ge52 0.14 6.93 14.80; Ge54 2.01 3.46 14.85; Cl64 5.32 6.17 18.56; Cl73 2.96 7.53 16.96", "the path's end": "Ge28 2.03 8.06 11.68; Ge37 2.22 7.95 14.18; Ge39 3.96 4.91 14.11; Ge40 5.73 7.97 14.11; Ge46 4.98 6.37 17.08; Ge47 2.06 10.36 14.85; Ge52 0.05 6.89 14.85; Ge54 2.05 3.51 14.82; Cl64 5.28 6.19 19.22; Cl73 3.04 7.48 17.17"}, "notes_on_the_results": {"doubts": ["By the path's end, Ge39–Ge46 and Ge40–Ge46 parted too. The equation doesn't show that, and the energies include it.", "Another proposed path, which might be lower, came to nothing in DFT. The path has a hump, at which no saddle was found.", "One of the potential's lowest adsorbed complexes reacted as DFT relaxed it, by this step or another, so there may be a way with no barrier.", "In intermediate 1, saddle 2, intermediate 2, intermediate 3, saddle 3 and the path's end the total moment doesn't fit the number of electrons, since levels are partly filled over the k-points. That is no true spin state of one reacting site."]}, "run_times": ["search for the step's paths with the learned potential PET-MAD and D3(BJ) (73 atoms): 2,740 s on 16 vCPUs (AMD EPYC).", "starts for a second search with the learned potential PET-MAD and D3(BJ) (73 atoms): 87 s on 8 vCPUs (Intel Xeon).", "searches for saddles and their ends with a learned potential, and not DFT (73 atoms): 96 s on one shared H100.", "single points on a second search's paths with the learned potential PET-MAD and D3(BJ) (73 atoms): 70 s on 4 vCPUs (AMD EPYC).", "r²SCAN+rVV10 relaxation, with the learned potential PET-MAD choosing the steps, 6 runs (72 to 73 atoms): 47 to 1,160 s each on 16 vCPUs (AMD EPYC, Intel Xeon).", "r²SCAN+rVV10 single point, with a search for lower electronic states, 14 runs (72 to 73 atoms): 97 to 309 s each on 16 vCPUs (AMD EPYC, AMD EPYC 9755, Intel Xeon).", "r²SCAN+rVV10 relaxation of a molecule in the DFT code, with the learned potential PET-MAD choosing the steps (1 atoms): 75 s on 8 vCPUs (AMD EPYC).", "r²SCAN+rVV10 single point of a molecule in the DFT code, with a search for lower electronic states (1 atoms): 127 s on 8 vCPUs (AMD EPYC).", "r²SCAN+rVV10 search for saddles and their ends in the DFT code, with the learned potential PET-MAD choosing the steps, 3 runs (73 atoms): 5,131 to 8,742 s each on 16 vCPUs (AMD EPYC, Intel Xeon).", "search for the lowest product with the learned potential PET-MAD and D3(BJ) (73 atoms): 145 s on 16 vCPUs (AMD EPYC).", "first guesses at the step's saddles with the learned potential PET-MAD and D3(BJ) (73 atoms): 85 s on 16 vCPUs (Intel Xeon).", "relaxations with a learned potential, and not DFT (73 atoms): 26 s on one shared H100.", "rev-vdW-DF2 single point of a molecule in the DFT code, with a search for lower electronic states (1 atoms): 102 s on 8 vCPUs (AMD EPYC).", "RPBE single point of a molecule in the DFT code, with a search for lower electronic states (1 atoms): 35 s on 8 vCPUs (AMD EPYC).", "HSE06-D3(BJ) single point of a molecule in the DFT code, with a search for lower electronic states (1 atoms): 33 s on 8 vCPUs (AMD EPYC).", "rev-vdW-DF2 single point, with a search for lower electronic states (72 atoms): 63 s on 16 vCPUs (AMD EPYC).", "RPBE single point, with a search for lower electronic states (72 atoms): 58 s on 16 vCPUs (AMD EPYC).", "HSE06-D3(BJ) single point, with a search for lower electronic states (72 atoms): 20 s on one H200.", "rev-vdW-DF2 single points on 7 structures in the DFT code, with a search for lower electronic states (73 atoms): 955 s on 16 vCPUs (AMD EPYC).", "RPBE single points on 7 structures in the DFT code, with a search for lower electronic states (73 atoms): 821 s on 16 vCPUs (AMD EPYC).", "HSE06-D3(BJ) single points on 7 structures in the DFT code, with a search for lower electronic states (73 atoms): 183 s on one H200.", "r²SCAN+rVV10 force constants by finite differences in the DFT code, 8 runs (72 to 73 atoms): 1,452 to 3,637 s each on 16 vCPUs (AMD EPYC 9755, Intel Xeon 6975P-C).", "r²SCAN+rVV10 force constants by finite differences in the DFT code (1 atoms): 80 s on 8 vCPUs (AMD EPYC).", "search for open lines to the bond with the learned potential PET-MAD and D3(BJ) (73 atoms): 330 s on 16 vCPUs (Intel Xeon).", "r²SCAN+rVV10 search for a direct attack in the DFT code, with the learned potential PET-MAD choosing the steps, 8 runs (73 atoms): 2,514 to 9,480 s each on 16 vCPUs (AMD EPYC, Intel Xeon).", "search for an intact product with the learned potential PET-MAD and D3(BJ) (73 atoms): 261 s on 16 vCPUs (AMD EPYC)."]}